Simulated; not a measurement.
{"formula": "YMg7", "space_group": "P-6m2", "property": "Bader charges", "method": {"name": "r²SCAN, with Bader's analysis of the density", "program": "our DFT code", "known_error": "In our tests on over 100 crystals, our DFT code's and VASP's mean charges of an element differed by 0.01 e in the median, and by about 0.3 e at most, in perchlorates, where our DFT code's match a calculation with all the electrons."}, "notes": ["Sites are numbered by element in the order of the structure's list, and are given only where an element's atoms differ by 0.05 e or more.", "A Bader charge is not an oxidation state: in a salt it's usually smaller, and in an alloy it also counts how the atoms share the space.", "Our own script averages the atoms' charges, and gives any maximum of the density on a bond between two like atoms of a non-metal or metalloid to those atoms.", "Electrons between the atoms, as in an electride, count as an atom's unless the density has a maximum there."], "caution": "The crystal's structure or ground state is in some doubt; see the notes after the results.", "values": {"mean_charges_e": {"Y": -1.8, "Mg": 0.26}, "charges_of_unlike_sites_e": {"Mg1": 0.56, "Mg2": 0.34, "Mg3": 0.08}, "mean_basin_volumes_Å3": {"Y": 50.0, "Mg": 20.6}}, "structure": {"cell": {"a": 6.604, "c": 5.146}, "sites": [["Y", "1a", 0, 0, 0], ["Mg", "1d", "1/3", "2/3", 0.5], ["Mg", "3j", 0.5038, 0.4962, 0], ["Mg", "3k", 0.8297, 0.1703, 0.5]], "relaxed_in": "r²SCAN", "starting_structure": "a calculated one from the Materials Project"}, "ground_state": {"method": "r²SCAN", "program": "our DFT code", "energy_above_hull_meV_per_atom": 53, "magnetic_order": "none"}, "notes_on_the_results": {"notes": ["The remaining notes are on the crystal's structure and ground state.", "Another structure of this formula, one from Alexandria in space group I4/mmm, lies 42 meV per atom below the crystal."]}, "run_times": {"this_property": ["Our DFT code, r²SCAN single point with Bader charges (8 atoms, 640 k-points): 78 s on 4 vCPUs (Intel Xeon)."]}}